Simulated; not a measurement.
{"formula": "Bi7Ta3O18", "space_group": "P1", "property": "refractive index and optical absorption", "method": {"name": "r²SCAN by independent particles, moved to HSE06's gap, without excitons, local fields, phonons or spin–orbit coupling", "program": "dft", "known_error": "In our tests on 54 crystals with direct gaps over 1.2 eV, it missed the refractive index measured below the gap by 3% on average, while Abbe numbers were about a quarter too high, and absorption near the edge was often only half the measured."}, "notes": ["If p, d or f levels of Bi form a band edge, spin–orbit coupling mixes them, which can brighten a weak or forbidden transition, though not one that parity forbids, and can shrink the spread between polarisations.", "The onsets share the error of HSE06's gap. In our tests on 25 oxides of early transition metals to which it gave 2 to 4 eV, HSE06 missed the measured gap, mostly an edge of absorption, by 0.4 eV on average, and was usually too wide.", "The remaining notes are on the crystal's structure and ground state.", "With spin–orbit coupling a gap in r²SCAN is usually too narrow, so it needn't be nearer the real one than the gap without."], "caution": "Some of these results are doubtful; see the notes after them.", "values": {"refractive_index_at_long_wavelengths": 2.32, "electronic_permittivity": 5.39, "refractive_index_at_589_nm": 2.41, "refractive_index_at_589_nm_by_polarisation": {"at 23° from c": 2.37, "at 7° from b": 2.41, "at 27° from a": 2.43}, "birefringence_at_long_wavelengths": 0.056, "birefringence_at_589_nm": 0.06, "abbe_number": 21, "onset_of_direct_absorption_at_1_per_μm_eV": 3.99, "onset_above_band_gap_eV": 0.32, "onset_of_direct_absorption_at_10_per_μm_eV": 4.4, "direct_absorption_at_589_nm_per_μm": 0, "efficiency_of_an_ideal_solar_cell_0.5_μm_thick_by_direct_absorption_percent": 0.0}, "structure": {"cell": {"a": 6.656, "b": 7.613, "c": 16.687, "alpha": 103.15, "beta": 94.25, "gamma": 90.06}, "sites": [["Bi", "1a", 0, 0, 0], ["Bi", "1a", 0.0026, 0.4813, 0.9765], ["Bi", "1a", 0.1321, 0.0335, 0.5847], ["Bi", "1a", 0.13, 0.541, 0.6197], ["Bi", "1a", 0.3002, 0.9045, 0.7991], ["Bi", "1a", 0.3578, 0.3891, 0.7959], ["Bi", "1a", 0.4679, 0.7556, 0.0162], ["Bi", "1a", 0.475, 0.2535, 0.0176], ["Bi", "1a", 0.6166, 0.8047, 0.6161], ["Bi", "1a", 0.6298, 0.2926, 0.5884], ["Bi", "1a", 0.669, 0.0986, 0.2011], ["Bi", "1a", 0.7205, 0.5941, 0.1899], ["Bi", "1a", 0.9016, 0.7033, 0.4118], ["Bi", "1a", 0.9589, 0.2158, 0.4049], ["Ta", "1a", 0.1914, 0.8428, 0.1882], ["Ta", "1a", 0.1951, 0.3411, 0.1903], ["Ta", "1a", 0.4183, 0.4611, 0.4168], ["Ta", "1a", 0.4239, 0.9565, 0.412], ["Ta", "1a", 0.8286, 0.6462, 0.7935], ["Ta", "1a", 0.8341, 0.1417, 0.7908], ["O", "1a", 0.1235, 0.579, 0.7599], ["O", "1a", 0.1284, 0.1779, 0.7781], ["O", "1a", 0.1181, 0.505, 0.4341], ["O", "1a", 0.1242, 0.9271, 0.4445], ["O", "1a", 0.1346, 0.5979, 0.2008], ["O", "1a", 0.1623, 0.3143, 0.0608], ["O", "1a", 0.1652, 0.7391, 0.0618], ["O", "1a", 0.2417, 0.0778, 0.1607], ["O", "1a", 0.2881, 0.8225, 0.6655], ["O", "1a", 0.303, 0.9275, 0.2994], ["O", "1a", 0.3085, 0.9813, 0.9653], ["O", "1a", 0.3178, 0.3677, 0.298], ["O", "1a", 0.3159, 0.472, 0.9349], ["O", "1a", 0.3338, 0.3243, 0.6476], ["O", "1a", 0.3578, 0.2192, 0.4376], ["O", "1a", 0.4573, 0.9778, 0.5374], ["O", "1a", 0.4606, 0.563, 0.5369], ["O", "1a", 0.4711, 0.6983, 0.3953], ["O", "1a", 0.491, 0.3665, 0.1561], ["O", "1a", 0.4911, 0.7873, 0.1579], ["O", "1a", 0.5479, 0.1001, 0.8021], ["O", "1a", 0.5536, 0.7029, 0.803], ["O", "1a", 0.6449, 0.038, 0.0727], ["O", "1a", 0.695, 0.0068, 0.4013], ["O", "1a", 0.6994, 0.4033, 0.4058], ["O", "1a", 0.7376, 0.5296, 0.0646], ["O", "1a", 0.7779, 0.5395, 0.6686], ["O", "1a", 0.7758, 0.1379, 0.6722], ["O", "1a", 0.7986, 0.4099, 0.8207], ["O", "1a", 0.8816, 0.7814, 0.5387], ["O", "1a", 0.8883, 0.8817, 0.764], ["O", "1a", 0.9041, 0.1603, 0.912], ["O", "1a", 0.9112, 0.8941, 0.1972], ["O", "1a", 0.9152, 0.2989, 0.2018], ["O", "1a", 0.9311, 0.7472, 0.9067], ["O", "1a", 0.9696, 0.2573, 0.5331]], "relaxed_in": "r²SCAN", "starting_structure": "a measured one from the Crystallography Open Database"}, "ground_state": {"method": "r²SCAN", "program": "dft", "energy_above_hull_meV_per_atom": 2, "magnetic_order": "none"}, "notes_on_the_results": {"notes": ["Every transition is moved up by 0.72 eV, which makes the least direct gap 3.89 eV, as in HSE06. The band gap in HSE06 is 3.66 eV, and without phonons nothing is absorbed between the two.", "The transition across r²SCAN's least direct gap, at Γ, is weak: its Kane energy 2|p|²/m is 0.01 eV, as a mean over polarisations. The first transition at that point whose mean Kane energy is 1 eV or more lies 1.00 eV higher.", "Some polarisation reaches 1 per μm at 3.96 eV, and at 4.05 eV all of them do, a spread of 0.09 eV. The first polarisation lies at 40° from c and the last at 42° from b, 87° apart.", "Up to 11 eV, the mean ε₂, smoothed, has a peak of 9.7 at 6.1 eV.", "Spin–orbit coupling, which is left out, narrows the band gap by 0.33 eV, and may move the onsets by as much.", "The remaining notes are on the crystal's structure and ground state.", "The ground state's band edges weren't searched for again with spin–orbit coupling, so its gap with that may be too wide.", "Without spin–orbit coupling, a wide gap in r²SCAN of an oxide of Bi is typically within about 10% of the measured edge of absorption."]}, "run_times": {"this_property": ["HSE06 single point with band energies (56 atoms, 9 k-points, bands at 3 k-points): 4.6 min on 32 vCPUs (AMD EPYC).", "r²SCAN single point with independent-particle optics, 2 runs (56 atoms, 24 k-points): 89 s (1 k-point for the optics, 119 empty bands) and 87 min (202 empty bands) on 16 vCPUs (Intel Xeon).", "Together these used 26 vCPU-hours."]}}